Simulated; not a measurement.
{"formula": "Ba2LaGaS5", "space_group": "Cmc2_1", "property": "band gap under pressure", "method": {"name": "r²SCAN+rVV10, from cells of slightly less and more volume with the shape and atoms relaxed, at 0 K", "program": "dft", "known_error": "In our tests of r²SCAN on nine mostly stiff crystals without moments, the gap's dE/d ln V was on average 1.0 eV from the measured one and its dE/dP 7 meV per GPa, though a soft crystal's error per GPa can be many times that."}, "notes": ["The remaining notes are on the crystal's structure and ground state.", "The gap in r²SCAN+rVV10 is typically 20 to 30% too narrow, by our tests."], "caution": "The crystal's structure or ground state is in some doubt; see the notes after the results.", "values": {"gap_slope_with_pressure_meV_per_GPa": -31.0, "gap_slope_with_log_volume_eV": 1.35, "least_direct_gap_slope_with_log_volume_eV": 1.35, "hydrostatic_bulk_modulus_GPa": 43.5}, "structure": {"cell": {"a": 4.136, "b": 18.152, "c": 13.063}, "sites": [["Ba", "4a", 0, 0.1162, 0], ["Ba", "4a", 0, 0.1275, 0.3474], ["La", "4a", 0, 0.1974, 0.6518], ["Ga", "4a", 0, 0.4483, 0.2679], ["S", "4a", 0, 0.0306, 0.6757], ["S", "4a", 0, 0.297, 0.0056], ["S", "4a", 0, 0.3243, 0.31], ["S", "4a", 0, 0.3486, 0.672], ["S", "4a", 0, 0.494, 0.9172]], "relaxed_in": "r²SCAN+rVV10", "starting_structure": "a guess, made by putting other elements into a known structure and scaling its cell"}, "ground_state": {"method": "r²SCAN+rVV10", "program": "dft", "energy_above_hull_meV_per_atom": 44, "band_gap_eV": 1.8, "magnetic_order": "none"}, "notes_on_the_results": {"notes": ["With 2% less and more volume (steps of 0.02 in ln V), and the shape and atoms relaxed, the pressure changes by +0.91 and −0.83 GPa, which is a bulk modulus of 43.5 GPa. Each 1% of volume changes a by 0.20%, b by 0.44% and c by 0.37%.", "The r²SCAN+rVV10 gap changes by −27 meV when squeezed and by +27 meV when stretched, so dE/d ln V is 1.35 eV and dE/dP is −31.0 meV per GPa.", "The gap stays direct, so the least direct gap has nearly the same slope.", "The remaining notes are on the crystal's structure and ground state.", "The crystal's relaxation moved far from the starting structure.", "The crystal lies 44 meV per atom above another structure of this formula, one from our own calculations in space group Ima2."]}, "run_times": {"this_property": ["r²SCAN+rVV10 relaxation in a fixed cell, 8 runs (18 atoms, 80 k-points): from 26 s (3 steps) to 53 s (5 steps) on 16 vCPUs, summing to 5.1 min.", "r²SCAN+rVV10 single point with band energies, 3 runs (18 atoms, 20 k-points, bands at 54 k-points): 14 to 26 s each on 16 vCPUs, summing to 63 s.", "Together these used 98 vCPU-minutes."]}}